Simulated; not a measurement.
{"material": "amorphous Ni₈₂La₁₂P₆", "nominal_atomic_percent": {"La": 12.0, "Ni": 82.0, "P": 6.0}, "how_its_cells_were_made": "The learned potential PET-MAD-S 1.6 cooled 6 melts of about 100 atoms (starting temperature 1700 to 2000 K) at 18 to 22 K/ps, with its pressure corrected to DFT's, to 45% of their starting temperature, and then to 300 K in a few ps. VASP, in r²SCAN at one k-point, with collinear spin from a ferromagnetic start, then relaxed each glass's atoms and volume at 0 K. So fast a quench leaves more disorder than a real glass has, and the composition may really crystallise or unmix.", "cell": "Number 6 of 6. One cell's values scatter about the glass's.", "atoms_in_the_cell": {"La": 12, "Ni": 82, "P": 6}, "structure": {"method": "A learned potential's quench, relaxed in r²SCAN by VASP.", "cubic_cell_side_angstrom": 11.095, "positions_angstrom": {"La": [[7.9, 10.16, 9.25], [7.57, 6.87, 2.4], [10.17, 5.19, 0.08], [9.98, 8.27, 5.27], [5.91, 0.86, 4.63], [10.09, 0.78, 3.64], [4.25, 8.45, 5.32], [8.12, 6.49, 8.04], [2.8, 4.84, 6.64], [0.0, 10.42, 10.87], [2.76, 4.17, 0.9], [4.17, 9.67, 10.87]], "Ni": [[5.94, 0.27, 1.61], [4.87, 6.51, 0.15], [7.86, 10.36, 2.82], [5.73, 9.22, 2.76], [2.67, 7.1, 11.05], [7.58, 3.77, 9.78], [10.74, 1.0, 8.37], [8.54, 1.63, 9.42], [0.21, 7.67, 0.27], [0.28, 3.42, 6.97], [7.54, 3.1, 7.43], [3.43, 9.39, 7.94], [1.1, 2.21, 5.25], [7.63, 1.9, 2.48], [7.13, 9.34, 0.81], [7.14, 9.53, 6.51], [2.19, 0.16, 4.46], [3.22, 0.17, 6.52], [1.37, 6.22, 9.41], [5.51, 6.12, 9.11], [8.38, 0.25, 0.8], [5.3, 3.55, 5.63], [9.03, 3.82, 2.71], [4.32, 1.56, 0.0], [10.9, 9.52, 7.85], [6.62, 3.93, 3.5], [10.71, 5.8, 3.15], [6.48, 7.93, 10.22], [0.47, 0.29, 6.32], [2.03, 8.72, 1.49], [1.15, 7.42, 7.27], [5.4, 2.71, 1.83], [7.34, 0.84, 7.16], [5.62, 8.34, 8.04], [9.56, 1.94, 6.47], [7.28, 4.0, 1.14], [4.08, 7.44, 2.21], [6.81, 1.87, 0.1], [5.39, 4.0, 10.62], [0.44, 2.2, 0.99], [1.65, 8.56, 9.34], [9.71, 3.56, 8.64], [1.2, 3.82, 9.17], [9.27, 4.4, 6.51], [9.42, 9.16, 1.48], [5.32, 6.24, 6.81], [1.7, 6.5, 2.1], [10.47, 3.64, 4.65], [3.37, 2.15, 5.08], [1.63, 9.37, 6.03], [8.8, 7.78, 10.78], [0.02, 8.18, 2.68], [4.67, 1.93, 7.11], [2.07, 1.97, 7.54], [1.77, 1.59, 9.98], [4.03, 3.75, 3.56], [3.55, 9.85, 2.9], [3.5, 7.19, 8.48], [9.12, 2.49, 0.54], [10.9, 5.52, 7.94], [1.66, 10.79, 8.37], [7.04, 4.92, 5.91], [8.13, 2.96, 4.91], [7.17, 5.82, 10.83], [5.39, 10.7, 7.58], [3.81, 1.12, 2.58], [3.65, 2.91, 9.14], [8.76, 5.46, 4.49], [3.44, 5.14, 9.58], [5.29, 5.71, 4.41], [0.0, 5.73, 5.64], [7.05, 7.21, 5.34], [5.24, 5.16, 1.96], [1.6, 7.09, 4.49], [5.97, 1.87, 9.05], [1.79, 2.23, 3.01], [9.28, 10.75, 6.74], [1.42, 10.9, 2.24], [3.75, 0.61, 8.88], [1.64, 4.56, 3.93], [5.51, 4.06, 8.06], [10.53, 7.61, 9.1]], "P": [[3.32, 5.89, 3.54], [1.57, 9.24, 3.8], [0.1, 3.66, 2.58], [2.37, 1.13, 0.91], [7.17, 9.17, 4.43], [10.72, 2.33, 10.08]]}}, "density": {"method": "The volume that VASP's r²SCAN gave after the learned potential's quench.", "known_error": "Against 31 measured amorphous metals it was 3% high on average, and its root-mean-square error in a change was 9%.", "g_per_cm3": 8.1}}